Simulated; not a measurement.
{"formula": "Y2MgZrO6", "space_group": "P2_1/c", "property": "band gap under pressure", "method": {"name": "r²SCAN, from cells of slightly less and more volume with the shape and atoms relaxed, at 0 K", "program": "dft", "known_error": "In our tests of r²SCAN on nine mostly stiff crystals without moments, the gap's dE/d ln V was on average 1.0 eV from the measured one and its dE/dP 7 meV per GPa, though a soft crystal's error per GPa can be many times that."}, "notes": ["The remaining notes are on the crystal's structure and ground state.", "The gap in r²SCAN is typically 20 to 30% too narrow, by our tests."], "caution": "Some of these results are doubtful; see the notes after them.", "structure": {"cell": {"a": 5.408, "b": 5.687, "c": 9.517, "beta": 123.51}, "sites": [["Y", "4e", 0.2239, 0.0629, 0.7464], ["Mg", "2a", 0, 0, 0], ["Zr", "2d", 0.5, 0, 0.5], ["O", "4e", 0.1273, 0.1948, 0.4361], ["O", "4e", 0.2343, 0.6977, 0.4281], ["O", "4e", 0.3825, 0.0566, 0.252]], "relaxed_in": "r²SCAN", "starting_structure": "a guess, made by putting other elements into a known structure and scaling its cell"}, "values": {"gap_slope_with_pressure_meV_per_GPa": -8.8, "gap_slope_with_log_volume_eV": 1.34, "least_direct_gap_slope_with_log_volume_eV": null, "hydrostatic_bulk_modulus_GPa": 152}, "ground_state": {"method": "r²SCAN", "program": "dft", "energy_above_hull_meV_per_atom": 51, "band_gap_eV": 5.05, "magnetic_order": "none"}, "notes_on_the_results": {"notes": ["With 2% less and more volume (steps of 0.02 in ln V), and the shape and atoms relaxed, the pressure changes by +3.22 and −2.85 GPa, which is a bulk modulus of 152 GPa. Each 1% of volume changes a by 0.27%, b by 0.16% and c by 0.43%, and the angles too.", "The r²SCAN gap changes by −30 meV when squeezed and by +24 meV when stretched, so dE/d ln V is 1.34 eV and dE/dP is −8.8 meV per GPa.", "The least direct gap changes by −4 meV when squeezed and by −4 meV when stretched. Those make no single slope. The squeezed side alone gives a dE/d ln V of 0.20 eV and the stretched side −0.22, and neither counts as a result."]}, "run_times": {"this_property": ["r²SCAN relaxation in a fixed cell, 9 runs (20 atoms, 160 k-points): from 12 s (2 steps) to 23 s (4 steps) on 16 vCPUs (AMD EPYC), summing to 2.7 min.", "r²SCAN single point with band energies, 3 runs (20 atoms, 36 k-points): from 7 s (bands at 47 k-points) to 8 s (bands at 56 k-points) on 16 vCPUs (AMD EPYC), summing to 22 s.", "Together these used 50 vCPU-minutes."]}}